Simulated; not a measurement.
{"formula": "CuBSeS", "space_group": "Cc", "property": "point defect", "of": {"defect": "Se on S's site"}, "method": {"name": "r²SCAN supercell at one k-point, searched from several starting structures in PBEsol, corrected for its size, and set against HSE06's band edges", "program": "VASP 6.6.1, with our DFT code for the band edges and the permittivity, and pydefect 0.10.1 for the correction"}, "notes": ["Charges from +2 to −2 were calculated, in a supercell of 64 atoms whose images lie 10.3 Å apart. There, at one mean-value k-point, away from Γ, VASP relaxed 17 defect structures with PBEsol, and then, with r²SCAN, the best at each charge that the defect held. A relaxation stops, often at its first step in the second functional, once it is predicted to gain under 4 meV more in the first or 8 meV in the second, and that gain is counted. One that runs out of steps may have up to 50 meV left. The size correction (after Kumagai and Oba) uses a static permittivity of 9.3 to 9.8 by axis.", "An electron that might trap itself beside it wasn't sought. Only the nearest neighbours are listed, so longer bonds may be left out.", "The remaining notes are on the crystal's structure and ground state.", "r²SCAN puts Cu's and Ag's filled d levels too high, so such a compound's gap is typically 0.6 to 1.1 eV too narrow, and can close."], "caution": "Some of these results are doubtful; see the notes after them.", "values": {"host_band_gap_eV": 2.37, "stable_charges": [0], "transition_levels": [], "formation_energy_with_fermi_level_at_valence_band_top_eV": {"0": 0.13, "-1": 3.16, "-2": 5.59}, "formation_energy_with_fermi_level_in_mid_gap_eV": 0.13, "growth_for_these_energies": {"favours_the_defect": "most", "chemical_potentials_from_elements_at_0_K_eV": {"Se": -0.17, "S": -0.58}, "in_equilibrium_with": ["the phases into which the crystal would decompose, in its place", "solid BS from our own calculations", "solid CuBS₂ from the Materials Project", "solid Cu₃BSe₄ from Alexandria"]}}, "structure": {"cell": {"a": 7.272, "b": 7.272, "c": 5.846, "beta": 127.08}, "sites": [["Cu", "4a", 0, 0.137, 0], ["B", "4a", 0.0228, 0.385, 0.5011], ["Se", "4a", 0.165, 0.1479, 0.7502], ["S", "4a", 0.1161, 0.4019, 0.2516]], "relaxed_in": "r²SCAN", "starting_structure": "a calculated one from the Open Quantum Materials Database"}, "ground_state": {"method": "r²SCAN", "program": "our DFT code", "energy_above_hull_meV_per_atom": 35, "magnetic_order": "none"}, "notes_on_the_results": {"notes": ["Aligned by the mean electrostatic potential, HSE06's valence-band top lies 0.62 eV below r²SCAN's, and its conduction-band bottom 0.09 eV above r²SCAN's, whose gap is 1.66 eV with the supercell's settings. Unless it is said below, a deep level stays put while those edges move, so its depth changes by that edge's shift.", "The defect is neutral at every Fermi level, with no level in the gap.", "At a charge of 0, it has 2 B at 2.07 Å and 2 Cu at 2.36 Å, where S had 2 B at 1.95 Å and 2 Cu at 2.26 Å.", "At a charge of −2 it or the atoms near it can rearrange, but the best such structure that was found misses being stable by 0.71 eV where it comes nearest: it has 1 B at 1.98 Å and 2 Cu at 2.32 Å, where S had 2 B at 1.95 Å and 2 Cu at 2.26 Å (of which 1 B is now 3.14 Å away), and one B atom has moved 1.2 Å away from the defect's site.", "These energies put the crystal 35 meV per atom above its competing phases of other formulas, so it is taken as level with them, which narrows the chemical potentials' range or fixes them."], "on_the_method": {"known_error": "This sort of defect wasn't checked systematically, but donors' levels deeper than 0.1 eV were 0.4 eV from measured ones on average, and anion vacancies' 0.6 eV; formation energies were 0.5 eV off for Schottky and Frenkel pairs, nearly all in halides, and a like calculation of neutral oxygen vacancies was 0.8 eV off."}}, "run_times": {"this_property": ["Our DFT code, r²SCAN single point (8 atoms, 75 k-points): 12 s on 4 vCPUs (AMD EPYC).", "Our DFT code, HSE06 single point with band energies (8 atoms, 75 k-points, bands at 2 k-points): 49 s on 16 vCPUs (AMD EPYC).", "Our DFT code, r²SCAN single point with band energies (8 atoms, 150 k-points, bands at 4 k-points): 15 s on 4 vCPUs (AMD EPYC).", "Our DFT code, r²SCAN DFPT Γ-point phonons, permittivity and Born charges with their ground state (8 atoms, 120 k-points, further k-points of its own for the field's response): 44 s on 16 vCPUs (AMD EPYC).", "pydefect, finite-size charge corrections, 15 runs: 2 to 4 s each on 4 vCPUs, summing to 33 s.", "Its runs, timed or not, include those on the perfect crystal, and any on an element, but not those behind its hull of competing phases."]}}